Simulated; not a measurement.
{"formula": "Au9Zn4", "space_group": "I4/m", "property": "Mössbauer parameters", "of": {"nucleus": "197Au"}, "method": {"name": "r²SCAN", "program": "dft", "known_error": "Those of linear gold(I) were 11 to 38% too small, and those of square-planar gold(III) up to 1.9 mm/s off, most of all where the measured one is near zero."}, "notes": ["Spin–orbit coupling is left out, which can move the gradients at and beside Au. In our tests it moved some heavy elements' by next to nothing, and Bi's in Bi₂Se₃ by over half.", "Where the asymmetry is near 1, the signs and Vzz's axis say little."], "caution": "Some of these results are doubtful; see the notes after them.", "structure": {"cell": {"a": 10.205, "c": 4.102}, "sites": [["Au", "2a", 0, 0, 0], ["Au", "8h", 0.0918, 0.3827, 0], ["Au", "8h", 0.3099, 0.5694, 0], ["Zn", "8h", 0.1345, 0.7658, 0]], "relaxed_in": "r²SCAN", "starting_structure": "a calculated one from the Open Quantum Materials Database"}, "values": {"sites": {"Au1": {"isomer_shift_mm_per_s": null, "quadrupole_splitting_mm_per_s": -0.63, "Vzz_1e21_V_per_m2": -5.97, "asymmetry": 0, "Vzz_axis": "along c"}, "Au2": {"isomer_shift_mm_per_s": null, "quadrupole_splitting_mm_per_s": 0.72, "Vzz_1e21_V_per_m2": 6.71, "asymmetry": 0.17, "Vzz_axis": "at right angles to c"}, "Au3": {"isomer_shift_mm_per_s": null, "quadrupole_splitting_mm_per_s": -0.83, "Vzz_1e21_V_per_m2": -7.12, "asymmetry": 0.81, "Vzz_axis": "at right angles to c"}}}, "ground_state": {"method": "r²SCAN", "program": "dft", "energy_above_hull_meV_per_atom": 11, "magnetic_order": "none"}, "notes_on_the_results": {"notes": ["The parameters are for atoms at rest. Velocities are for the γ ray of 77.3 keV. The splitting has the sign of eQVzz, for the ground level's tabulated quadrupole moment Q of +547 mb (Stone, IAEA, INDC(NDS)-0833, 2021). A site's number counts its element's sites in the structure's order.", "At Au1 the isomer shift comes out as +0.67 mm/s.", "At Au1, a coarser mesh of k-points changes the quadrupole splitting by 0.04 mm/s.", "At Au2 the isomer shift comes out as +0.46 mm/s.", "At Au3 the isomer shift comes out as +0.76 mm/s.", "By Löwdin's projections in the DFT code, Au1's d orbitals hold 9.77 electrons, and dxy + dx²−y² − (dxz + dyz)/2 − dz² is 0.00, with z along the axis of Vzz; Au2's d orbitals hold 9.79 electrons, and dxy + dx²−y² − (dxz + dyz)/2 − dz² is −0.01, with z along the axis of Vzz; Au3's d orbitals hold 9.78 electrons, and dxy + dx²−y² − (dxz + dyz)/2 − dz² is +0.01, with z along the axis of Vzz. These counts move charge from anions to cations, so they compare only between sites with like neighbours, and to about 0.03 electron. A positive imbalance makes Vzz more positive, but uneven p orbitals, which aren't counted, often outweigh it.", "The isomer shift is against a source in Pt, from the density at the nucleus by a straight line that is fitted to the measured shifts of 12 sites. It misses those by nearly a fifth of their range, so the shift isn't given as a value."]}, "run_times": {"this_property": ["r²SCAN single point with electric field gradients (13 atoms, 1,029 k-points): 2.0 min on 4 vCPUs (Intel Xeon).", "r²SCAN single point with electric field gradients on a coarser k-mesh as a check (13 atoms, 648 k-points): 67 s on 4 vCPUs (Intel Xeon).", "r²SCAN single point (13 atoms, 648 k-points): 18 s on 16 vCPUs (AMD EPYC).", "Together these used 17 vCPU-minutes."]}}